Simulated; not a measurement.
{"formula": "Mg4AuZn", "space_group": "I422", "property": "orbital make-up of the electronic states", "method": {"name": "r²SCAN, with Löwdin's projections of the states", "program": "our DFT code", "known_error": "In our tests on 61 crystals, our DFT code and VASP agreed within 0.05 eV on a centre and 1 point on a share nine times in ten, but another choice of orbitals often changes a share by 10 to 60% of itself, and typically moves a centre by 0.1 eV, or by 0.3 for an early metal's d and 0.7 for a metal's p."}, "notes": ["Our DFT code projects the states on free atoms' orbitals, made orthogonal by Löwdin's method, and our own script averages over energy, so counts and shares are approximate.", "A shell's centre is the mean energy of the middle 80% of its filled states, over all its element's atoms, and its marks are the means around their 10% and 90% points. Its count includes its share of the bonds, so a formally empty shell has one too.", "In our tests against measurement (in arXiv:1505.05245 and arXiv:2007.11150), r²SCAN put the d states of Zn and Cd 1.6 to 3.2 eV too high.", "Energies are from the Fermi level, and states are counted down to −12 eV, or −17 for Zn 3d. A shell may have gaps between its marks, so its centre is a mean and needn't be a level. Weight in a distant band can pull a mark far out, and the centre too.", "Densities of states are of both spins, and are converged to about 5%, except beside narrow peaks and in dips. Those at the Fermi level are averaged over about 0.1 eV, so beside a steep edge they take in its tail.", "These states are calculated without spin–orbit coupling, which would split Au 5d."], "caution": "Some of these results are doubtful; see the notes after them.", "values": {"filled_shells": {"Au 5d": {"electrons_per_atom": 9.8, "centre_eV": -5.51, "lower_mark_eV": -6.0, "upper_mark_eV": -4.9}, "Zn 3d": {"electrons_per_atom": 10.0, "centre_eV": -7.83, "lower_mark_eV": -8.0, "upper_mark_eV": -7.6}}, "states_at_the_fermi_level_per_eV_per_atom": 0.3, "mean_states_per_eV_per_atom_in_ranges_from_the_fermi_level": {"−1.5 to 0 eV": 0.34, "−0.3 to 0 eV": 0.3, "0 to 0.3 eV": 0.32, "0 to 1.5 eV": 0.34}, "shares_at_the_fermi_level_percent": {"Au 5d": 2, "the rest": 97}, "states_at_the_fermi_level_per_eV_per_atom_of_its_element": {"Au 5d": 0.042, "Zn 3d": 0.006}}, "structure": {"cell": {"a": 6.634, "c": 5.332}, "sites": [["Mg", "8j", 0.1644, 0.6644, 0.25], ["Au", "2a", 0, 0, 0], ["Zn", "2b", 0, 0, 0.5]], "relaxed_in": "r²SCAN", "starting_structure": "a calculated one from the Alexandria database"}, "ground_state": {"method": "r²SCAN", "program": "our DFT code", "energy_above_hull_meV_per_atom": 47, "magnetic_order": "none"}, "notes_on_the_results": {"notes": ["Within 1.5 eV of the Fermi level the density of states, per eV and atom and averaged over about 0.1 eV, is highest (0.40) at −1.20 eV. Within 1.5 eV of the Fermi level it is lowest (0.29) at −0.20 eV.", "The rest of the states lies in shells that aren't named, such as most elements' outer s, or in no orbital, as between the atoms. At the Fermi level it is so large that the named shells are a poor description. Most metals' empty p shells aren't projected on, so their neighbours' counts and shares take in part of that weight."]}, "run_times": {"this_property": ["Our DFT code, r²SCAN single point with density of states (6 atoms, 9×9×9 k-mesh, 16×16×16 k-mesh for the density of states): 18 s on 16 vCPUs (AMD EPYC)."]}}